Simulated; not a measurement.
{"material": "amorphous In₂₇Zn₂₇Al₂₅Sn₂₁ oxide", "family": "amorphous oxide semiconductors", "design": {"base": "Zn", "second": "Sn", "second_percent": 21, "third": "In", "third_percent": 27, "fourth": "Al", "fourth_percent": 25}, "nominal_atomic_percent": {"Al": 10.12, "In": 10.93, "O": 59.51, "Sn": 8.5, "Zn": 10.93}, "method": "One cell of this glass, which learned potentials quenched from the melt and DFT then relaxed. One cell's values scatter about the glass's. Springs kept the hot anions from pairing. So fast a quench leaves more disorder than a real glass has, and the composition may really crystallise or unmix. VASP then calculated the cells in r²SCAN+rVV10 at one k-point, without spin. A cell counts as relaxed if no force is over 0.15 eV/Å. A learned potential proposes how the ions follow a strain or a field, and directions in which it slides are pinned. That can leave one cell's modulus a fifth too high. The moduli are Voigt's averages, an upper bound. Neighbours are counted within 1.32 times the cation's usual distance to its three nearest anions, and their means are over the cations. The mean bond length averages each kind of bond's median. The formation energy is from the elements' crystals and molecules, whose runs had their own cutoff and k-meshes, with no correction. The electrons' responses are plain r²SCAN's. ε∞ is from our DFT code, by perturbation theory on a 3×3×3 mesh, with the cells as VASP had relaxed them. The ions' part of κ is VASP's, with Born charges from a finite field at one k-point. The spectrum is VASP's, of independent electrons on a 3×3×3 mesh, with the empty bands raised by HSE06's shift. Tauc's line is fitted where α is 30,000 to 200,000 per cm, and no gap is given where it ends well below the cells' lowest transitions. The index is at 633 nm, from our DFT code's ε∞, with that spectrum's dispersion.", "check_against_measurements": {"summary": "Against measurements on dense films and bulk glasses of oxides and oxynitrides, this method's mean error, and its root-mean-square error in a change, were: density 1% low and 5% (45 cases); Young's modulus 18% low and 21% (29 cases); index 1% high and 3% (34 cases); dielectric constant κ 3% low and 37% (76 cases); Tauc gap 13% low and 23% (31 cases, and 1 with no value). Over amorphous materials of all sorts, they were 1% high and 2% for 50 bond lengths, and 1% high and 13% for 53 coordination numbers. No formation energy or thermal conductivity was compared. Those cases had ε∞ from VASP's finite field at one k-point, so the index and κ with our DFT code's ε∞ haven't been compared with measurements.", "properties": {"density": {"bar": "met", "least_change_taken_as_resolved": "12%"}, "Young's modulus": {"bar": "missed, with an error in a change of 21% (23% among films), against a bar of 11% and 64% for predicting no change", "least_change_taken_as_resolved": "26%"}, "refractive index": {"bar": "missed, with an error in a change of 4.1% among films, against a bar of 3.5% and 19% for predicting no change", "least_change_taken_as_resolved": "7%"}, "dielectric constant κ": {"bar": "missed, with an error in a change of 37% (45% among films), against a bar of 15% and 90% for predicting no change", "least_change_taken_as_resolved": "57%"}, "mean bond length": {"bar": "missed, with an error in a change of 2.7% among films, against a bar of 2% and 22% for predicting no change", "least_change_taken_as_resolved": "4%"}, "mean coordination number": {"bar": "missed, with an error in a change of 13% (15% among films), against a bar of 10% and 69% for predicting no change", "least_change_taken_as_resolved": "17%"}}}, "atoms_in_the_cell": {"Al": 11, "In": 11, "O": 60, "Sn": 8, "Zn": 11}, "density_g_per_cm3": 5.58, "youngs_modulus_gpa": 118.647, "mean_coordination": 4.927, "mean_bond_length_angstrom": 2.005, "formation_energy_ev_per_atom": -2.111, "static_dielectric_constant": 12.673, "refractive_index": 2.009, "tauc_gap_ev": 2.646, "bulk_modulus_gpa": 107.309, "shear_modulus_gpa": 45.088, "electronic_dielectric_constant": 3.87, "hse06_gap_between_levels_at_gamma_ev": 2.495, "failures": [], "structure_from_the_learned_potential": {"cubic_cell_side_angstrom": 10.79, "positions_angstrom": {"Al": [[3.309, 0.34, 8.017], [10.007, 8.695, 1.141], [1.951, 3.304, 7.738], [0.763, 7.13, 3.342], [5.136, 10.153, 10.478], [2.843, 5.816, 9.262], [3.286, 1.636, 3.136], [9.184, 9.1, 3.974], [2.819, 9.571, 3.286], [9.242, 7.516, 6.837], [10.73, 3.116, 10.469]], "In": [[6.56, 10.692, 7.6], [9.05, 1.263, 5.334], [1.97, 0.005, 0.205], [10.282, 4.451, 5.395], [4.273, 7.09, 3.85], [8.114, 0.833, 10.758], [7.238, 7.112, 2.362], [5.418, 1.97, 5.37], [2.319, 4.044, 4.215], [7.927, 3.39, 2.695], [7.493, 5.095, 10.633]], "O": [[2.392, 7.848, 2.921], [8.934, 1.868, 1.665], [9.747, 5.799, 6.782], [7.071, 7.134, 0.085], [9.443, 4.679, 10.125], [6.206, 9.456, 9.316], [4.988, 9.028, 1.014], [2.134, 10.346, 4.695], [2.974, 0.127, 2.139], [4.481, 9.163, 3.733], [4.04, 5.137, 4.285], [6.289, 3.632, 3.883], [8.127, 7.387, 8.14], [0.607, 4.128, 0.987], [0.126, 8.346, 4.438], [10.007, 8.057, 10.223], [4.088, 7.098, 9.075], [2.11, 1.554, 7.61], [7.198, 9.37, 3.4], [1.259, 3.578, 6.078], [2.823, 7.629, 5.706], [2.16, 8.7, 10.632], [0.726, 3.607, 8.93], [3.549, 2.721, 10.307], [5.575, 9.103, 6.592], [9.124, 8.031, 2.563], [2.644, 9.433, 7.609], [8.587, 8.484, 5.529], [0.033, 0.261, 6.321], [0.354, 7.143, 1.601], [8.439, 9.674, 0.553], [5.253, 6.252, 6.664], [9.612, 1.885, 9.783], [6.252, 4.192, 9.223], [0.661, 10.47, 9.252], [10.788, 8.365, 7.292], [7.123, 0.734, 5.752], [3.173, 4.521, 8.109], [8.567, 10.372, 8.495], [8.383, 5.304, 1.904], [9.336, 3.061, 4.254], [4.75, 0.917, 7.225], [6.795, 1.607, 9.206], [0.305, 10.032, 1.6], [0.892, 1.722, 0.624], [5.973, 0.648, 0.692], [6.416, 3.577, 1.036], [1.261, 6.492, 8.885], [1.291, 1.934, 3.533], [3.069, 5.646, 0.209], [3.732, 0.062, 9.727], [3.371, 3.266, 2.394], [6.175, 3.564, 6.568], [5.068, 1.132, 3.377], [3.364, 2.235, 4.881], [9.215, 2.352, 7.154], [0.736, 5.482, 3.969], [5.227, 6.313, 1.942], [6.44, 6.801, 4.287], [9.62, 0.039, 3.764]], "Sn": [[8.035, 8.576, 9.656], [1.329, 9.062, 5.948], [5.685, 10.266, 2.526], [0.893, 8.457, 9.122], [10.705, 1.096, 2.342], [10.19, 0.811, 8.185], [5.445, 2.593, 10.361], [4.202, 7.843, 7.195]], "Zn": [[7.484, 2.959, 7.86], [5.014, 4.375, 2.519], [1.634, 1.375, 5.557], [10.187, 5.539, 1.132], [10.468, 5.299, 8.57], [4.945, 7.149, 0.17], [6.668, 8.51, 5.197], [2.217, 7.167, 0.975], [5.065, 4.705, 7.753], [5.986, 5.094, 5.216], [2.474, 3.77, 0.744]]}}, "structure_relaxed_by_dft": {"cubic_cell_side_angstrom": 10.762, "positions_angstrom": {"Al": [[3.294, 0.351, 7.996], [9.986, 8.667, 1.14], [1.943, 3.296, 7.72], [0.748, 7.123, 3.334], [5.123, 10.117, 10.458], [2.838, 5.773, 9.242], [3.278, 1.626, 3.141], [9.137, 9.085, 3.961], [2.825, 9.537, 3.276], [9.21, 7.493, 6.822], [10.679, 3.12, 10.447]], "In": [[6.533, 10.684, 7.583], [9.033, 1.259, 5.314], [1.975, 0.002, 0.203], [10.244, 4.436, 5.382], [4.261, 7.057, 3.852], [8.093, 0.833, 10.731], [7.209, 7.105, 2.343], [5.411, 1.993, 5.355], [2.304, 4.036, 4.2], [7.898, 3.378, 2.683], [7.47, 5.088, 10.609]], "O": [[2.386, 7.823, 2.917], [8.919, 1.881, 1.641], [9.71, 5.779, 6.767], [7.058, 7.128, 0.085], [9.409, 4.648, 10.093], [6.188, 9.425, 9.288], [4.989, 8.995, 1.021], [2.154, 10.322, 4.684], [2.99, 0.122, 2.133], [4.488, 9.127, 3.728], [4.028, 5.111, 4.281], [6.266, 3.602, 3.874], [8.092, 7.345, 8.125], [0.556, 4.088, 1.041], [0.115, 8.351, 4.416], [9.983, 8.026, 10.195], [4.076, 7.067, 9.054], [2.06, 1.54, 7.611], [7.195, 9.347, 3.403], [1.247, 3.571, 6.065], [2.782, 7.605, 5.7], [2.187, 8.67, 10.602], [0.754, 3.622, 8.942], [3.516, 2.69, 10.263], [5.53, 9.113, 6.576], [9.108, 7.997, 2.559], [2.628, 9.42, 7.595], [8.56, 8.472, 5.525], [0.041, 0.225, 6.292], [0.36, 7.132, 1.587], [8.427, 9.648, 0.554], [5.239, 6.273, 6.621], [9.585, 1.881, 9.746], [6.226, 4.197, 9.203], [0.654, 10.432, 9.245], [10.75, 8.332, 7.283], [7.106, 0.754, 5.743], [3.182, 4.501, 8.071], [8.551, 10.34, 8.453], [8.343, 5.293, 1.901], [9.313, 3.049, 4.225], [4.727, 0.956, 7.21], [6.779, 1.607, 9.178], [0.317, 10.005, 1.588], [0.899, 1.722, 0.605], [5.96, 0.639, 0.693], [6.397, 3.549, 1.029], [1.272, 6.471, 8.852], [1.298, 1.922, 3.518], [3.055, 5.593, 0.213], [3.732, 0.055, 9.695], [3.363, 3.244, 2.377], [6.201, 3.575, 6.553], [5.057, 1.123, 3.385], [3.357, 2.245, 4.88], [9.237, 2.364, 7.118], [0.721, 5.474, 3.957], [5.202, 6.293, 1.929], [6.443, 6.775, 4.267], [9.586, 0.046, 3.735]], "Sn": [[8.019, 8.558, 9.623], [1.301, 9.059, 5.933], [5.682, 10.242, 2.524], [0.9, 8.428, 9.104], [10.681, 1.102, 2.321], [10.184, 0.805, 8.16], [5.416, 2.592, 10.318], [4.168, 7.836, 7.178]], "Zn": [[7.507, 2.963, 7.848], [4.993, 4.359, 2.505], [1.626, 1.377, 5.539], [10.151, 5.531, 1.155], [10.437, 5.295, 8.553], [4.934, 7.125, 0.154], [6.633, 8.473, 5.205], [2.23, 7.135, 0.977], [5.074, 4.717, 7.711], [6.014, 5.079, 5.198], [2.423, 3.716, 0.746]]}}, "run_times": ["r²SCAN response to a field in our DFT code, 4 runs (99 to 104 atoms): 26 to 35 s each on one H100."]}